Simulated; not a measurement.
{"formula": "SrTiO3", "space_group": "Pm-3m", "property": "a dopant's or impurity's charge states, levels and formation energy", "of": {"defect": "interstitial Zn"}, "series": ["Guests between the atoms in SrTiO3 (Pm-3m)", "Zn between the atoms in different crystals"], "results": {"r²SCAN": {"method": {"name": "r²SCAN supercell at one k-point, searched from several starting structures in PBEsol, corrected for its size, and set against HSE06's band edges, with the energies of the states that are stable or nearly so from a larger supercell of 130 atoms", "program": "VASP 6.6.1 for the supercells and the alignment of the band edges, and our DFT code for the host's permittivities, gap in HSE06 and competing phases, with our own scripts for the search, the relaxations and the size correction", "known_error": "As it's run here, against 10 measured levels of interstitials (all in Si or Ge), this method was 0.08 eV off on average, or 7% of the gap (18% at worst), where guessing mid-gap is 27% off. Any that it didn't find in the gap (2) count as at its edge. That passed our mark. The tests of the method as it's run here weren't blind: the calculation, and our rules for which values count, were refined after results on those cases had been seen, though nothing was fitted to them. Formation energies were checked only for 8 interstitial 3d metals in Si, and were 0.43 eV (16%) from measured ones on average, and mostly too low.", "formation_energies": "They are VASP's, all lowered by 0.19 eV, which is our DFT code's difference from it on single points at a charge of +2, each with its own elements. That is because VASP's PAW files here are lighter."}, "values": {"host_band_gap_in_HSE06_eV": 3.33, "stable_charges": [2, 1, 0], "further_charges_may_be_stable": true, "transition_levels": [{"charges": "+2/+1", "rests_on": "a hydrogen-like model with r²SCAN's band mass", "above_valence_band_eV": 3.33, "below_conduction_band_eV": 0.0, "kind": "shallow donor"}, {"charges": "+1/0", "rests_on": "a hydrogen-like model with r²SCAN's band mass", "above_valence_band_eV": 3.33, "below_conduction_band_eV": 0.0, "kind": "shallow donor"}], "formation_energy_with_fermi_level_at_valence_band_top_eV": {"+2": -1.41, "+1": 1.92, "0": 5.25}, "formation_energy_with_fermi_level_in_mid_gap_eV": 1.92, "growth_for_these_energies": {"favours_the_defect": "most", "chemical_potentials_from_elements_at_0_K_eV": {"Zn": 0.0}, "in_equilibrium_with": ["elemental Zn"]}}, "bader_charges": {"method": "Bader's partition of r²SCAN's density in our DFT code, on VASP's structures and spins, in units of e. They are usually much smaller than formal charges.", "by_the_cell's_charge": {"+2": {"guest": 1.22, "nearest_neighbours": [{"element": "O", "count": 4, "mean_charge": -1.31, "in_the_perfect_crystal": -1.32}]}}}, "second_code": {"method": "Our DFT code repeated the stable states in r²SCAN as single points on VASP's structures and spins, with its own PAW files and its own energies of the elements. It then searched each for a lower electronic state, with the spin free and the atoms held. The structures, the band edges, any change in a larger supercell and any hydrogen-like estimate are taken from the first calculation, so those aren't checked.", "formation_energy_from_the_elements_in_mid_gap": {"VASP_eV": 2.11, "dft_eV": 1.92, "difference_as_percent": -8.9}, "search_by_charge": {"+2": "It found no state more than 0.05 eV lower."}}}, "HSE06": {"method": {"name": "HSE06 supercell at one k-point, with the atoms relaxed from where r²SCAN left them after a search in PBEsol, and also from where the other hybrid did, and corrected for its size, with r²SCAN's changes of energy in a larger supercell of 130 atoms", "program": "Our DFT code, after the semilocal runs in VASP 6.6.1, with our own scripts for the search, the relaxations and the size correction", "known_error": "As it's run here, against 9 measured levels of interstitials (all in Si or Ge), this method was 0.13 eV off on average, or 12% of the gap (28% at worst), where guessing mid-gap is 26% off. Any that it didn't find in the gap (2) count as at its edge. That missed our pass mark, since it lacked over a fifth of the levels. It gave no value for 1 more. The tests of the method as it's run here weren't blind: the calculation, and our rules for which values count, were refined after results on those cases had been seen, though nothing was fitted to them."}, "values": {"host_band_gap_eV": 3.33, "stable_charges": [2, 1, 0], "further_charges_may_be_stable": true, "transition_levels": [{"charges": "+2/+1", "rests_on": "a hydrogen-like model with r²SCAN's band mass", "above_valence_band_eV": 3.33, "below_conduction_band_eV": 0.0, "kind": "shallow donor"}, {"charges": "+1/0", "rests_on": "a hydrogen-like model with r²SCAN's band mass", "above_valence_band_eV": 3.33, "below_conduction_band_eV": 0.0, "kind": "shallow donor"}]}}, "DD-RSH-CAM": {"method": {"name": "DD-RSH-CAM supercell at one k-point, with the atoms relaxed from where r²SCAN left them after a search in PBEsol, and also from where the other hybrid did, and corrected for its size, with r²SCAN's changes of energy in a larger supercell of 130 atoms", "program": "Our DFT code, after the semilocal runs in VASP 6.6.1, with our own scripts for the search, the relaxations and the size correction", "known_error": "As it's run here, against 9 measured levels of interstitials (all in Si or Ge), this method was 0.23 eV off on average, or 20% of the gap (54% at worst), and mostly too high, where guessing mid-gap is 26% off. Any that it didn't find in the gap (2) count as at its edge. That missed our pass mark, since it lacked over a fifth of the levels. It gave no value for 1 more. The tests of the method as it's run here weren't blind: the calculation, and our rules for which values count, were refined after results on those cases had been seen, though nothing was fitted to them."}, "values": {"host_band_gap_eV": 4.27, "stable_charges": [2, 1, 0], "further_charges_may_be_stable": true, "transition_levels": [{"charges": "+2/+1", "rests_on": "a hydrogen-like model with r²SCAN's band mass", "above_valence_band_eV": 4.27, "below_conduction_band_eV": 0.0, "kind": "shallow donor"}, {"charges": "+1/0", "rests_on": "a hydrogen-like model with r²SCAN's band mass", "above_valence_band_eV": 4.27, "below_conduction_band_eV": 0.0, "kind": "shallow donor"}]}}}, "agreement": "The functionals r²SCAN, HSE06 and DD-RSH-CAM agree that this defect can turn positive (a donor level), and that it is stable at a charge of +2, +1 and 0. A level counts here however deep it is, and needn't dope the crystal. Further charges may be stable in each. Of the levels that can be compared, (+2/+1) differs most: r²SCAN, HSE06 and DD-RSH-CAM make it shallow by the same hydrogen-like model, and differ by under 1% of the gap. These results aren't independent: the hybrids start from r²SCAN's structures and spins, or from each other's, and try no other charge, and r²SCAN takes HSE06's band edges.", "formation_energy_from_the_elements_in_mid_gap": {"about": "The guest comes from its element at 0 K, and any atom that it replaces returns to its own, so no compound limits their chemical potentials. The Fermi level is in the middle of HSE06's gap, and each method has its own lowest charge there. The elements have r²SCAN's structures and magnetic orders in each method, but for weak moments and moves worth under 0.05 eV, and any change that r²SCAN found in a larger supercell is added in each. Unless it's noted otherwise, the r²SCAN and rev-vdW-DF2 values are VASP's, shifted by our DFT code's difference from it on single points in r²SCAN. The HSE06 value comes from the same code and supercells as its levels, with no dispersion forces. The rev-vdW-DF2 value comes from single points in VASP on r²SCAN's structures and spins, at each charge within 0.5 eV of the lowest in r²SCAN. HSE06's and rev-vdW-DF2's formation energies haven't been checked against measurements.", "r²SCAN": {"program": "VASP, shifted towards our DFT code", "charge": 2, "energy_eV": 1.92}, "HSE06": {"program": "our DFT code", "charge": 2, "energy_eV": 1.86, "by_charge_with_fermi_level_at_valence_band_top_eV": {"+2": -1.47}}, "rev-vdW-DF2": {"program": "VASP, shifted towards our DFT code", "charge": 2, "energy_eV": 2.16}, "agreement": {"on_the_sign": "they agree", "spread_eV": 0.3, "spread_as_percent_of_the_mean_size": 15}}, "explaining_quantities": {"about": "These are for the first supercell, and the charges that came out stable, except those whose energy is only an estimate. Each functional relaxes from the last one's structure, and stops once it's predicted to gain under 8 meV more (16 in r²SCAN, after its first step), so distances may be a few hundredths of an Å off its own minimum, or still the last one's. One k-point can split bonds that should be equal, by as much as 6% for a soft centre in a narrow gap, and so a splitting of that size doesn't show a real distortion. A guest's move off its site may be false too. Orbitals are Kohn–Sham ones at the supercell's one k-point, which misses the band edges, and count from that functional's own valence-band top with no correction for the cell's charge, so they aren't transition levels. The nearest atoms needn't all be bonded.", "host_band_edges_on_r²SCAN's_structure_with_the_mean_potentials_aligned": {"r²SCAN": {"valence_band_top_eV": 0.0, "conduction_band_bottom_eV": 2.24}, "HSE06": {"valence_band_top_eV": -0.7, "conduction_band_bottom_eV": 2.63}}, "r²SCAN": {"moments_and_shares": "within VASP's atomic spheres", "by_charge": {"+2": {"nearest_atoms_Å": {"O": [1.94, 1.95, 1.96, 1.96]}, "largest_move_of_a_host_atom_Å": 0.55, "the_cell's_moment_μB": 0, "highest_filled_orbital": {"eV": -0.12, "percent_on_the_guest": 17}, "lowest_empty_orbital": {"eV": 2.57, "percent_on_the_guest": 0}}}}, "HSE06": {"moments_and_shares": "Hirshfeld's and Voronoi's, in our DFT code", "by_charge": {"+2": {"nearest_atoms_Å": {"O": [1.94, 1.94, 1.96, 1.96]}, "largest_move_of_a_host_atom_Å": 0.58, "the_cell's_moment_μB": 0, "highest_filled_orbital": {"eV": -0.17, "percent_on_the_guest": 8}, "lowest_empty_orbital": {"eV": 3.71, "percent_on_the_guest": 0}}}}, "DD-RSH-CAM": {"moments_and_shares": "Hirshfeld's and Voronoi's, in our DFT code", "by_charge": {"+2": {"nearest_atoms_Å": {"O": [1.94, 1.94, 1.95, 1.95]}, "largest_move_of_a_host_atom_Å": 0.58, "the_cell's_moment_μB": 0, "highest_filled_orbital": {"eV": -0.23, "percent_on_the_guest": 2}, "lowest_empty_orbital": {"eV": 4.67, "percent_on_the_guest": 0}}}}}, "structure": {"host": {"relaxed_in": "r²SCAN", "relaxed_by": "our DFT code", "cell": {"a": 3.907}, "sites": [["Sr", "1a", 0, 0, 0], ["Ti", "1b", 0.5, 0.5, 0.5], ["O", "3c", 0, 0.5, 0.5]], "starting_structure": "a measured one from the Crystallography Open Database"}, "defect_in_r²SCAN": {"supercell_vectors_Å": [[3.907, 7.813, 3.907], [3.907, 3.907, -7.813], [-3.907, 7.813, -3.907]], "the_16_nearest_atoms_from_the_guest_by_charge_Å": {"+2": [["O", 0.12, -0.01, 1.94], ["O", -0.15, 0.0, -1.94], ["O", 0.04, 1.96, -0.02], ["O", -0.03, -1.96, -0.01], ["Sr", 2.49, 0.01, -0.02], ["Sr", -2.5, -0.02, -0.03], ["Ti", 0.02, 2.01, 1.99], ["Ti", 0.02, -2.01, 1.99], ["Ti", 0.01, -2.0, -2.02], ["Ti", 0.01, 2.01, -2.02], ["O", -1.96, 1.81, 1.86], ["O", 1.95, -1.81, -1.9], ["O", -1.98, -1.84, 1.92], ["O", 1.97, 1.83, -1.96], ["O", 1.97, -2.05, 1.92], ["O", 1.97, 2.05, 1.95]]}}}, "notes": {"on all the methods": ["The perfect crystal gains by a distortion that a defect or a carrier set off in another calculation, so it is probably unstable at 0 K. These numbers count from the undistorted form, and a state whose cell has taken up that distortion comes out too low.", "Charges from +2 to 0 were calculated, in a supercell of 60 atoms whose images lie 9.6 Å apart. There, at one mean-value k-point, away from Γ, VASP relaxed 18 defect structures with PBEsol, and then, with r²SCAN, the best at each charge that the defect held. A relaxation stops, often at its first step in the second functional, once it is predicted to gain under 4 meV more in the first or 8 meV in the second (16 after its first step), and that gain is counted. One that runs out of steps may have up to 50 meV left. The size correction (after Kumagai and Oba) uses a static permittivity taken as over 200. In our DFT code's perturbation theory with r²SCAN a polar vibration is imaginary, at 91i cm⁻¹, so the crystal has no static permittivity of its own, and that vibration is taken as real and very soft. Of the structures in PBEsol, 12 began from random places, at a charge of +2. Where PBEsol left other forms near the best there, the lowest few were relaxed in r²SCAN too. That stage found no clearly lower state that is counted.", "At a charge of +2, it has 4 O at 1.95 Å.", "No run was made at a negative charge, since the search stops where PBEsol shows no level of the defect's own for more electrons, so such a state isn't ruled out.", "Only its likeliest places and some random ones were calculated, so a lower one may have been missed.", "A guest that takes a host atom's site, and leaves that atom between the others, can count as this defect too, but the search often misses such forms. The values aren't compared with those of the two as separate defects, which may cost less.", "Only the nearest neighbours are listed, so longer bonds may be left out.", "Every value leaves out spin–orbit coupling, which in r²SCAN narrows the host's gap by 0.02 eV (1%).", "The host was relaxed with its symmetry kept. On a coarser k-mesh that both codes took, VASP's gap with the supercell's PAW files differs from our DFT code's in HSE06 by −0.077 eV (−2.3%), and in DD-RSH-CAM by −0.089 eV (−2.1%). The conduction-band bottom is set by our DFT code's gap, so depths below it from VASP's cells would change by as much against VASP's own.", "DD-RSH-CAM's share of exact exchange comes from the electronic permittivity in r²SCAN, and wasn't made self-consistent. Fitted to the screening in the random-phase approximation on r²SCAN's bands, its inverse range is 1.43 Å⁻¹.", "The search can still miss a lower structure. In 91 settled defects of a random sample, twelve further random starting structures at each charge that they held lowered the least energy at some Fermi level by over 0.1 eV in 11, in r²SCAN's first supercell. The median of those falls was 0.4 eV (17% of the gap), and the largest 1.9 eV. Counting unstable charges too, 27 of 424 states fell by over 0.1 eV. This record's values include no such further random structures.", "To scale any error here, 0.1 eV is 3% of this crystal's gap in HSE06. The tests and other runs of ours that the methods' notes cite mostly used earlier builds of the programs."], "on r²SCAN": ["Aligned by the mean electrostatic potential, HSE06's valence-band top lies 0.70 eV below r²SCAN's, and its conduction-band bottom 0.39 eV above r²SCAN's, whose gap is 2.24 eV with the supercell's settings. Unless it is said below, a deep level stays put while those edges move, so its depth changes by that edge's shift.", "With r²SCAN, VASP also relaxed the states that are stable or nearly so in a larger supercell, of 130 atoms whose images lie 12.4 Å apart, and corrected them likewise. That changed their energies by +0.01 eV at +2. The results include those changes, while the structures are the first cell's. Any other charge takes the change of the nearest one that was repeated. Counting from the valence-band top, the first cell alone gave (+2/+1) shallow, under 0.01 eV from the conduction-band bottom by a hydrogen-like model; (+1/0) shallow, under 0.01 eV from the conduction-band bottom by a hydrogen-like model.", "The level (+2/+1) is shallow: no deeper state of its electron was found by a search that began in PBEsol, and a hydrogen-like model with a calculated band mass of 0.89 free-electron masses binds it by under 0.01 eV. The level (+1/0) is shallow: no deeper state of its electron was found by a search that began in PBEsol, and a hydrogen-like model with a calculated band mass of 0.89 free-electron masses binds it by under 0.01 eV.", "With the Fermi level less than 0.71 eV above the valence-band top its energy is below zero, so it would form until it had pushed the Fermi level back.", "In such a compound of Ti, HSE06's gap may be too wide as well as too narrow, and the levels' depths err with it. The edges' error also passes into the formation energies of charged states, and of those with a shallow or localised carrier.", "The chemical potentials rest on energies at 0 K in r²SCAN, by our DFT code, of the elements, the host and any competing phases, each relaxed within its symmetry and searched for lower magnetic states in small cells. Those phases were picked from lists of known and predicted crystals by earlier calculations and learned potentials' estimates, so one may have been missed. Unmeasured cells that seem to be only the host with a little of the guest weren't counted."], "on HSE06": ["Our DFT code then relaxed the perfect cell and three of the defect's structures in HSE06, on the same lattice. The perfect cell's atoms hardly moved. The valence-band top is the perfect cell's highest level, moved by HSE06's step from its k-point to the true top, and the gap of 3.3 eV is HSE06's by our DFT code.", "At each structure's end our DFT code searched for a lower electronic state, with the net spin free. The atoms were held in that search, so it can miss a state that is lower only once they have moved. For the states that count it found none more than 0.03 eV lower.", "At a charge of +2 the defect was also relaxed from the structure and spin that it has in DD-RSH-CAM, which gave no clearly lower state that it holds tightly.", "With r²SCAN, VASP also relaxed the states that are stable or nearly so in a larger supercell, of 130 atoms whose images lie 12.4 Å apart, and corrected them likewise. That changed their energies by +0.01 eV at +2. HSE06 wasn't run in that cell, and its energies at those charges are given the same changes. Any other charge takes the change of the nearest one that was repeated.", "As the Fermi level rises through the gap, the defect's charge goes from +2 to +1, then 0. (+2/+1) is shallow: no deeper state of its electron was found, and a hydrogen-like model with a calculated band mass of 0.89 free-electron masses binds it by under 0.01 eV. (+1/0) is shallow: no deeper state of its electron was found, and a hydrogen-like model with a calculated band mass of 0.89 free-electron masses binds it by under 0.01 eV. No negative state was found to be stable in the gap.", "Counting from the valence-band top, the study from r²SCAN's energies, in the same gap, has (+2/+1) shallow, under 0.01 eV from the conduction-band bottom by a hydrogen-like model; (+1/0) shallow, under 0.01 eV from the conduction-band bottom by a hydrogen-like model.", "In HSE06 some of the charge is in a band at a charge of +1, so that state is left out.", "The defect's own relaxation in HSE06 gained 0.03 eV at +2.", "These further numbers aren't settled. A state at a charge of +1 isn't counted, since some of the charge is in a band. If it is counted, then by HSE06's own states, at +2 and +1, (+2/+1) lies 0.34 eV inside the conduction band. The energy of so spread an electron depends on the cell. At its one k-point, the perfect crystal's lowest empty level lies 0.43 eV above the conduction-band bottom, and the electron gains up to 0.18 eV by exchange with itself.", "A shallow level's depth isn't the hybrid's own, since the model takes the mass and permittivity that the study in r²SCAN used. In such a compound of Ti, HSE06's gap may be too wide as well as too narrow, and the levels' depths err with it."], "on DD-RSH-CAM": ["Our DFT code then relaxed the perfect cell and three of the defect's structures in DD-RSH-CAM, on the same lattice. The perfect cell's atoms hardly moved. The valence-band top is the perfect cell's highest level, moved by DD-RSH-CAM's step from its k-point to the true top, and the gap of 4.3 eV is DD-RSH-CAM's by our DFT code. DD-RSH-CAM's share of exact exchange falls from 100% at short range to 18% at long range, which is the inverse of the crystal's electronic permittivity, and is half way between at 0.3 Å. Where a band edge is made of d levels whose shell isn't full, DD-RSH-CAM's gap can be far too wide: by 1 to 3 eV in the monoxides from MnO to NiO (Liu et al., 2020, J. Phys.: Condens. Matter 32, 015502). In our tests it is 0.7 eV too wide in TiO₂, whose shell is empty, and in LiCoO₂, whose cobalt has no moment, it is 6.5 eV where HSE06 gives 4.2.", "At each structure's end our DFT code searched for a lower electronic state, with the net spin free. The atoms were held in that search, so it can miss a state that is lower only once they have moved. For the states that count it found none more than 0.03 eV lower.", "At a charge of +2 the defect was also relaxed from the structure and spin that it has in HSE06, which gave no clearly lower state that it holds tightly.", "With r²SCAN, VASP also relaxed the states that are stable or nearly so in a larger supercell, of 130 atoms whose images lie 12.4 Å apart, and corrected them likewise. That changed their energies by +0.01 eV at +2. DD-RSH-CAM wasn't run in that cell, and its energies at those charges are given the same changes. Any other charge takes the change of the nearest one that was repeated.", "As the Fermi level rises through the gap, the defect's charge goes from +2 to +1, then 0. (+2/+1) is shallow: no deeper state of its electron was found, and a hydrogen-like model with a calculated band mass of 0.89 free-electron masses binds it by under 0.01 eV. (+1/0) is shallow: no deeper state of its electron was found, and a hydrogen-like model with a calculated band mass of 0.89 free-electron masses binds it by under 0.01 eV. No negative state was found to be stable in the gap.", "Counting from the valence-band top, the study from r²SCAN's energies, in HSE06's gap of 3.3 eV, has (+2/+1) shallow, under 0.01 eV from the conduction-band bottom by a hydrogen-like model; (+1/0) shallow, under 0.01 eV from the conduction-band bottom by a hydrogen-like model.", "The defect's own relaxation in DD-RSH-CAM gained 0.11 eV at +2 and 0.06 eV at +1.", "A shallow level's depth isn't the hybrid's own, since the model takes the mass and permittivity that the study in r²SCAN used."]}, "run_times": ["HSE06 single point, with a search for lower states, in our DFT code (60 atoms): 207 s on 8 vCPUs (AMD EPYC).", "HSE06 relaxation, with a search for lower states, in our DFT code, 4 runs (60 to 61 atoms): 83 to 1,453 s each on 8 vCPUs (AMD EPYC, Intel Xeon).", "HSE06 band edges of the host in our DFT code (5 atoms): 6 s on 16 vCPUs (AMD EPYC).", "DD-RSH-CAM single point, with a search for lower states, in our DFT code (60 atoms): 386 s on 8 vCPUs (AMD EPYC).", "DD-RSH-CAM relaxation, with a search for lower states, in our DFT code, 5 runs (60 to 61 atoms): 120 to 3,416 s each on 8 vCPUs (AMD EPYC, Intel Xeon).", "DD-RSH-CAM band edges of the host in our DFT code (5 atoms): 7 s on 16 vCPUs (AMD EPYC).", "HSE06 single point of a reference in our DFT code (2 atoms): 28 s on 8 vCPUs (AMD EPYC).", "r²SCAN single point, with a search for lower states, in our DFT code, 2 runs (60 to 61 atoms): 43 to 71 s each on 8 vCPUs (AMD EPYC, Intel Xeon).", "r²SCAN single point of a reference in our DFT code (2 atoms): 6 s on 8 vCPUs (AMD EPYC)."]}